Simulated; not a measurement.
{"formula": "ScAlCO", "space_group": "R-3m", "property": "lattice thermal conductivity", "of": {"temperature_K": 600}, "method": {"name": "the phonons' Boltzmann equation with three-phonon, four-phonon and isotope scattering, and wave-like tunnelling between branches, on forces from r²SCAN", "program": "The DFT code, phono3py 4.13 and FourPhonon 1.3, with our own scripts for the force constants", "known_error": "In our test of r²SCAN near 300 K on 44 crystals that are bonded in three dimensions, it lay typically 13% above single crystals' measured values and 50% above polycrystals', and one in ten was off by a factor of 2."}, "notes": ["The conductivity is a mean over directions, for the perfect lattice as it is at 0 K, whether or not that survives to this temperature.", "The force constants were fitted to the forces in 108 randomly displaced supercells, with Born charges found by perturbation theory with r²SCAN.", "The strongest bonds set the cubic forces' share, which says little of a loosely held atom.", "The carriers' medians are weighted by the heat that each mode carries, and that of the free path needn't be the product of the other two. These medians follow whichever modes still carry the heat, so more scattering can raise them.", "Branches are counted from the lowest at each wavevector.", "The phonons' mesh has 1,521 wavevectors, and a listed mode's share of the heat is that of all its equivalent wavevectors together. The modes nearest Γ also stand for the longer waves that the mesh misses, so their shares, and those of the lowest frequencies, depend on the mesh.", "Tunnelling between branches is in the conductivity, and is left out of the shares of the heat and of the medians.", "The grains' walls are taken to scatter every phonon. The values by axis within one grain have the bulk crystal's tunnelling.", "An element's sites are numbered in the order in which the structure lists them.", "Wavevectors q are in the reciprocal axes of the conventional cell.", "The remaining notes are on the crystal's structure and ground state.", "A real form can lie above another if it is made at high pressure or temperature. DFT can also misrank two forms, as r²SCAN puts rutile above anatase, and hcp Co above bcc."], "values": {"conductivity_W_per_m_K": 8.0, "conductivity_by_axis_W_per_m_K": {"a": 8.2, "b": 8.2, "c": 7.6}, "isotopically_pure_conductivity_W_per_m_K": 8.0, "conductivity_in_100_nm_grains_W_per_m_K": 5.6, "conductivity_by_axis_within_one_100_nm_grain_W_per_m_K": {"a": 6.4, "b": 6.4, "c": 4.1}, "frequency_below_which_heat_is_carried_in_100_nm_grains_cm-1": {"50%": 151, "90%": 386}, "percent_of_heat_by_the_lowest_three_branches_in_100_nm_grains": 54, "lattice_thermal_diffusivity_mm2_per_s": 2.5, "isochoric_heat_capacity_MJ_per_m3_K": 3.24, "heat_carriers": {"median_free_path_nm": 22, "median_speed_km_per_s": 5.2, "median_lifetime_ps": 3.8, "percent_of_heat_capacity_that_carries_half_the_heat": 0.55}, "frequency_below_which_heat_is_carried_cm-1": {"50%": 99, "90%": 325}, "percent_of_heat_by_frequency_cm-1": {"0 to 50": 13, "50 to 100": 38, "100 to 150": 13, "150 to 200": 9, "200 to 250": 8, "250 to 300": 6, "300 to 350": 4, "350 to 400": 2, "400 to 450": 2, "over 450": 5}, "percent_of_heat_by_branch": {"1": 22, "2": 21, "3": 25, "4": 6, "5": 6, "6": 3, "7 to 24": 18}, "modes_that_carry_the_most_heat": [{"branch": 3, "at": "q = (0, 0, 1/3)", "equivalent_wavevectors": 2, "frequency_cm-1": 37, "speed_km_per_s": 10, "lifetime_ps": 110, "percent_of_heat": 6.1}, {"branch": 1, "at": "q = (1/13, 0, 0)", "equivalent_wavevectors": 6, "frequency_cm-1": 51, "speed_km_per_s": 5.6, "lifetime_ps": 21, "percent_of_heat": 3.3}, {"branch": 3, "at": "q = (1/13, 0, 0)", "equivalent_wavevectors": 6, "frequency_cm-1": 88, "speed_km_per_s": 9.4, "lifetime_ps": 7.0, "percent_of_heat": 3.2}, {"branch": 2, "at": "q = (1/13, 0, 0)", "equivalent_wavevectors": 6, "frequency_cm-1": 55, "speed_km_per_s": 5.8, "lifetime_ps": 16, "percent_of_heat": 2.8}, {"branch": 1, "at": "q = (1/13, 0, 1/3)", "equivalent_wavevectors": 6, "frequency_cm-1": 56, "speed_km_per_s": 5.3, "lifetime_ps": 21, "percent_of_heat": 2.6}, {"branch": 2, "at": "q = (0, 0, 1/3)", "equivalent_wavevectors": 2, "frequency_cm-1": 22, "speed_km_per_s": 5.9, "lifetime_ps": 140, "percent_of_heat": 2.6}, {"branch": 1, "at": "q = (0, 0, 1/3)", "equivalent_wavevectors": 2, "frequency_cm-1": 22, "speed_km_per_s": 5.9, "lifetime_ps": 140, "percent_of_heat": 2.6}, {"branch": 3, "at": "q = (1/13, 0, 1/3)", "equivalent_wavevectors": 6, "frequency_cm-1": 95, "speed_km_per_s": 9.5, "lifetime_ps": 6.1, "percent_of_heat": 2.4}], "heat_capacity_weighted_anharmonic_linewidth_percent_of_frequency": 3.8, "cubic_forces_at_classical_thermal_displacements_percent_of_harmonic": 20, "four_phonon_percent_of_heat_carrying_phonons_scattering": 9, "tunnelling_percent_of_conductivity": 7}, "structure": {"cell": {"a": 3.27, "c": 30.08}, "sites": [["Sc", "3a", 0, 0, 0], ["Sc", "3b", 0, 0, 0.5], ["Al", "6c", 0, 0, 0.2391], ["C", "6c", 0, 0, 0.1181], ["O", "6c", 0, 0, 0.3002]], "relaxed_in": "r²SCAN", "starting_structure": "a measured one from the Crystallography Open Database"}, "ground_state": {"method": "r²SCAN", "program": "dft", "energy_above_hull_meV_per_atom": 15, "magnetic_order": "none"}, "notes_on_the_results": {"notes": ["The conductivity would be 10% higher without four-phonon scattering, and 1% higher in the relaxation-time approximation.", "Our own correction for the longest sound waves, which phono3py's mesh samples poorly, gives 5% of the conductivity.", "Tunnelling isn't calculated again for the mean values without four-phonon scattering, with one isotope of each element and in grains, but is held at 0.53 W/(m K).", "By the fitted force constants, the lowest optical mode at Γ is 136 cm⁻¹, moving the atoms mostly perpendicular to c, with 75% of its kinetic energy on Sc (47% on Sc1 and 29% on Sc2) and 13% on O; and the lowest mode of the waves that double the cell, at q = (0, 1/2, 1), is 83 cm⁻¹, moving the atoms mostly along c, with 83% of its kinetic energy on Sc (80% on Sc1).", "A separate calculation of its harmonic spectrum, by frozen waves, found no imaginary mode at its own wavevectors.", "The remaining notes are on the crystal's structure and ground state.", "The crystal lies 15 meV per atom above another structure of this formula, one from the Materials Project in space group P6_3mc.", "At its size, the gap in r²SCAN is typically 20 to 40% too narrow, by our tests, and can be under half the real one."]}, "run_times": {"this_property": ["Drawing of randomly displaced supercells: 1 s on 4 vCPUs (AMD EPYC).", "r²SCAN single point, 88 runs: from 10 s (24 atoms, 18 k-points) to 25 s (40 atoms, 12 k-points) on 4 vCPUs (AMD EPYC), summing to 26 min.", "r²SCAN single point, 24 runs: from 8 s (40 atoms, 20 k-points) to 21 s (40 atoms, 36 k-points) on 16 vCPUs (AMD EPYC), summing to 4.9 min.", "r²SCAN DFPT permittivity and Born charges with their ground state (8 atoms, 256 k-points, 968-point k-mesh for the density and further k-points of its own for the field's response): 20 s on 16 vCPUs (AMD EPYC).", "phono3py and FourPhonon, phonon Boltzmann transport with three-phonon scattering and randomly sampled four-phonon processes, after a fit of force constants to given forces (8 atoms, 1,521 three-phonon q-points): 3.1 min on 16 vCPUs (Intel Xeon).", "Together these used 4.0 vCPU-hours."]}}